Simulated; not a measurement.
{"material": "amorphous Sb₅₁Si₁₃Te₃₆", "nominal_atomic_percent": {"Sb": 51.0, "Si": 13.0, "Te": 36.0}, "how_its_cells_were_made": "A learned potential (a NEP) cooled 6 melts of about 100 atoms (starting temperature 1200 K) at 0.7 K/ps, under 0.3 GPa, and another, PET-MAD, annealed them. VASP, in r²SCAN+rVV10 without spin, then relaxed each glass's atoms and volume at 0 K. The melts were cooled under a load, which was chosen to bring six trial glasses near their measured densities. So fast a quench leaves more disorder than a real glass has, and the composition may really crystallise or unmix.", "cell": "Number 2 of 6. One cell's values scatter about the glass's.", "atoms_in_the_cell": {"Sb": 52, "Si": 13, "Te": 37}, "structure": {"method": "A learned potential's quench, last relaxed in r²SCAN+rVV10 by our DFT code.", "cubic_cell_side_angstrom": 15.031, "positions_angstrom": {"Sb": [[12.99, 14.52, 9.07], [3.27, 0.17, 4.66], [8.95, 7.27, 8.85], [0.24, 10.54, 8.69], [4.94, 5.98, 6.72], [13.8, 12.79, 1.13], [1.79, 12.49, 7.12], [10.7, 7.52, 13.17], [8.29, 7.3, 1.93], [12.87, 10.51, 11.67], [7.62, 9.78, 0.59], [12.54, 13.95, 13.83], [4.7, 0.12, 7.13], [6.84, 1.98, 6.54], [14.62, 12.66, 10.71], [11.51, 7.82, 2.73], [5.57, 8.52, 13.88], [6.37, 11.42, 3.42], [8.85, 2.36, 10.38], [10.78, 13.07, 4.08], [10.7, 11.87, 12.93], [2.03, 7.23, 0.27], [10.46, 9.83, 14.91], [1.24, 14.3, 1.04], [10.94, 5.01, 9.68], [5.08, 10.41, 11.7], [4.25, 5.44, 14.91], [14.79, 1.23, 14.64], [12.44, 10.59, 3.35], [3.57, 9.65, 0.66], [9.82, 2.12, 3.79], [6.13, 12.9, 6.02], [0.03, 7.34, 13.18], [0.26, 6.58, 2.46], [5.49, 7.95, 10.2], [5.35, 0.73, 2.7], [0.58, 4.72, 7.81], [4.34, 13.08, 2.19], [12.95, 5.66, 6.2], [10.7, 0.22, 0.65], [5.57, 14.93, 11.95], [0.23, 9.67, 3.25], [15.0, 3.62, 1.75], [8.52, 12.2, 7.57], [1.49, 6.36, 10.0], [9.6, 14.59, 10.38], [6.57, 8.03, 5.57], [7.65, 0.25, 4.4], [6.93, 9.36, 8.08], [4.34, 10.98, 7.19], [4.33, 9.66, 4.63], [11.24, 3.51, 7.24]], "Si": [[2.3, 2.52, 5.13], [14.93, 2.88, 9.53], [2.33, 13.05, 14.05], [10.35, 4.28, 0.75], [1.19, 3.18, 11.47], [3.36, 4.14, 3.91], [1.67, 14.01, 11.99], [9.23, 6.09, 14.8], [8.95, 2.59, 12.97], [1.9, 10.77, 14.02], [1.52, 1.23, 12.74], [12.54, 9.59, 5.76], [12.9, 11.0, 7.6]], "Te": [[14.74, 4.45, 13.08], [3.19, 7.97, 8.39], [3.5, 13.69, 10.32], [5.83, 3.99, 4.53], [13.07, 6.69, 0.09], [6.07, 2.2, 10.31], [8.29, 3.18, 1.72], [9.26, 10.72, 5.18], [7.31, 13.0, 10.36], [6.99, 5.22, 8.6], [4.9, 12.72, 14.45], [9.17, 4.31, 5.48], [3.33, 4.48, 11.05], [10.86, 7.63, 5.65], [2.36, 6.36, 4.52], [3.82, 1.58, 13.67], [5.4, 6.66, 2.1], [9.51, 14.94, 7.5], [7.55, 4.72, 13.44], [14.9, 8.58, 5.87], [0.39, 0.71, 8.33], [1.54, 12.01, 4.38], [11.32, 3.07, 13.76], [13.23, 13.26, 6.5], [13.06, 6.8, 8.83], [2.97, 3.28, 1.56], [2.33, 9.81, 11.71], [14.58, 10.13, 14.57], [12.58, 2.57, 10.4], [11.99, 4.51, 2.66], [9.24, 13.01, 1.66], [8.45, 8.41, 11.41], [8.24, 0.34, 13.82], [14.9, 2.62, 4.47], [12.83, 14.92, 2.81], [11.11, 10.88, 9.35], [2.9, 3.03, 7.54]]}}, "density": {"method": "The volume that VASP's r²SCAN+rVV10 gave after the learned potential's quench.", "known_error": "It was about 4% under the measured density in 32 chalcogenide glasses and films.", "g_per_cm3": 5.58}, "thermal_conductivity": {"method": "Calculated by the harmonic theory of Allen and Feldman, in r²SCAN+rVV10 without spin, by our plane-wave PAW DFT code. That relaxed the cell's atoms again at its volume, to 0.003 eV/Å, and found its force constants by perturbation theory, at 300 eV and Γ. They were interpolated to 4×4×4 wavevectors. The long-ranged forces of the Born charges are left out in this cell, where the filled and empty levels at that k-point, which may be a defect's, lie within 0.5 eV, and the levels there are smeared by 0.05 eV. A mode's diffusivity sums its couplings to the others by the heat flux, and we gave that sum's delta function a Gaussian's standard deviation of 0.3 meV, which is four spacings of the lower half of the modes. The modes have Bose–Einstein statistics, and the structure is frozen at every temperature. Anharmonicity, the long free paths of sound waves, any electrons' heat and a film's interfaces are left out.", "known_error": "It usually reads low, and it failed its check on changes. For about 35 chalcogenide glasses and films at room temperature, it gave a median of about 0.75 of the measured value, and 0.6 to 1.15 for eight in ten. Most bulk selenides read about 0.7, as did Ge₂Sb₂Te₅, the best-measured film, while one laboratory's films and two Te-rich glasses mostly read high. It followed the changes among bulk Ge–Ga–Se glasses, but among like tellurides it did worse than assuming none. Other temperatures are unchecked, and many such glasses soften or crystallise below 600 K.", "at_300_k_w_per_m_k": 0.153, "along_x_y_and_z_at_300_k_w_per_m_k": [0.156, 0.157, 0.147], "by_temperature_w_per_m_k": {"100 K": 0.144, "150 K": 0.15, "200 K": 0.152, "250 K": 0.153, "300 K": 0.153, "400 K": 0.154, "500 K": 0.154, "600 K": 0.154}}, "run_times": ["r²SCAN+rVV10 relaxation, perturbation theory and Allen–Feldman sums in our DFT code (102 atoms): 2,460 s on 16 vCPUs (AMD EPYC)."]}